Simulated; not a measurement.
{"formula": "YFeNiGe2", "space_group": "I-4m2", "property": "Bader charges", "method": {"name": "r²SCAN, with Bader's analysis of the density", "program": "our DFT code", "known_error": "In our tests on over 100 crystals, our DFT code's and VASP's mean charges of an element differed by 0.01 e in the median, and by about 0.3 e at most, in perchlorates, where our DFT code's match a calculation with all the electrons."}, "notes": ["A Bader charge is not an oxidation state: in a salt it's usually smaller, and in an alloy it also counts how the atoms share the space.", "Our own script averages the atoms' charges, and gives any maximum of the density on a bond between two like atoms of a non-metal or metalloid to those atoms.", "Electrons between the atoms, as in an electride, count as an atom's unless the density has a maximum there.", "The remaining notes are on the crystal's structure and ground state.", "r²SCAN puts the magnetic metals Cr, Fe and Co too low in energy beside many of their compounds, so one that has been made can seem unstable, most of all where that element is among its competing phases.", "r²SCAN can give a metal moments that are too large, or that the real one lacks, and can choose the wrong order."], "values": {"mean_charges_e": {"Y": 1.73, "Fe": 0.07, "Ni": -0.39, "Ge": -0.71}, "mean_basin_volumes_Å3": {"Y": 15.4, "Fe": 13.5, "Ni": 14.3, "Ge": 19.2}}, "structure": {"cell": {"a": 4.052, "c": 9.943}, "sites": [["Y", "2a", 0, 0, 0], ["Fe", "2c", 0, 0.5, 0.25], ["Ni", "2d", 0, 0.5, 0.75], ["Ge", "4e", 0, 0, 0.3719]], "relaxed_in": "r²SCAN", "starting_structure": "a calculated one from the Open Quantum Materials Database"}, "ground_state": {"method": "r²SCAN", "program": "our DFT code", "energy_above_hull_meV_per_atom": 29, "magnetic_order": "antiferromagnetic"}, "run_times": {"this_property": ["Our DFT code, r²SCAN single point with Bader charges (10 atoms, 560 k-points, spin-polarised): 60 s on 16 vCPUs (AMD EPYC)."]}}